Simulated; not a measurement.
{"formula": "Ca3Mg2Rh", "space_group": "C2/c", "property": "orbital make-up of the electronic states", "method": {"name": "r²SCAN, with Löwdin's projections of the states", "program": "our DFT code", "known_error": "In our tests on 61 crystals, our DFT code and VASP agreed within 0.05 eV on a centre and 1 point on a share nine times in ten, but another choice of orbitals often changes a share by 10 to 60% of itself, and typically moves a centre by 0.1 eV, or by 0.3 for an early metal's d and 0.7 for a metal's p."}, "notes": ["Our DFT code projects the states on free atoms' orbitals, made orthogonal by Löwdin's method, and our own script averages over energy, so counts and shares are approximate.", "A shell's centre is the mean energy of the middle 80% of its filled states, over all its element's atoms, and its marks are the means around their 10% and 90% points. Its count includes its share of the bonds, so a formally empty shell has one too.", "Energies are from the Fermi level, and states are counted down to −12 eV. A shell may have gaps between its marks, so its centre is a mean and needn't be a level. Weight in a distant band can pull a mark far out, and the centre too.", "Densities of states are of both spins, and are converged to about 5%, except beside narrow peaks and in dips. Those at the Fermi level are averaged over about 0.1 eV, so beside a steep edge they take in its tail.", "The empty d shell of Ca is projected on for the shares, and not for the counts.", "The d shell of Ca is wide enough to take in part of the neighbours' states, so its weight at the Fermi level can be too high."], "caution": "Some of these results are doubtful; see the notes after them.", "structure": {"cell": {"a": 8.33, "b": 10.243, "c": 7.952, "beta": 105.55}, "sites": [["Ca", "4e", 0, 0.0827, 0.25], ["Ca", "8f", 0.1584, 0.4189, 0.9669], ["Mg", "8f", 0.1623, 0.2115, 0.6296], ["Rh", "4e", 0, 0.3488, 0.25]], "relaxed_in": "r²SCAN", "starting_structure": "a calculated one from the Alexandria database"}, "values": {"filled_shells": {"Rh 4d": {"electrons_per_atom": 9.0, "centre_eV": -1.91, "lower_mark_eV": -2.4, "upper_mark_eV": -1.3}}, "states_at_the_fermi_level_per_eV_per_atom": 0.62, "mean_states_per_eV_per_atom_in_ranges_from_the_fermi_level": {"−1.5 to 0 eV": 0.53, "−0.3 to 0 eV": 0.59, "0 to 0.3 eV": 0.62, "0 to 1.5 eV": 0.7}, "shares_at_the_fermi_level_percent": {"Ca 3d": 45, "Rh 4d": 9, "the rest": 46}, "states_at_the_fermi_level_per_eV_per_atom_of_its_element": {"Ca 3d": 0.56, "Rh 4d": 0.32}}, "ground_state": {"method": "r²SCAN", "program": "our DFT code", "energy_above_hull_meV_per_atom": 86, "magnetic_order": "none"}, "notes_on_the_results": {"notes": ["Within 1.5 eV of the Fermi level the density of states, per eV and atom and averaged over about 0.1 eV, is highest (0.94) at the upper end of that range. Within 1.5 eV of the Fermi level it is lowest (0.48) at −0.60 eV.", "The rest of the states lies in shells that aren't named, such as most elements' outer s, or in no orbital, as between the atoms. At the Fermi level it is so large that the named shells are a poor description. Most metals' empty p shells aren't projected on, so their neighbours' counts and shares take in part of that weight.", "The remaining notes are on the crystal's structure and ground state.", "The crystal's relaxation moved far from the starting structure."]}, "run_times": {"this_property": ["Our DFT code, r²SCAN single point with density of states, 2 runs (12 atoms, 180 k-points, 1,089-point k-mesh for the density of states): 40 to 48 s each on 16 vCPUs (AMD EPYC).", "Of these, the runs added for the analysis of the shells (methods run: r²SCAN) used 13 vCPU-minutes.", "Of these, the runs added for the analysis of the Fermi level (methods run: r²SCAN) used 11 vCPU-minutes.", "A calculation may also rest on runs that weren't added for it."]}}